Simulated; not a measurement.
{"formula": "Ca3Fe2Ga2O10", "space_group": "Pc", "property": "electric field gradients and quadrupole couplings", "method": {"name": "r²SCAN+U (U = 2.5 eV on Fe)", "program": "dft", "known_error": "In our tests on 74 crystals, none a known magnet or with a U, 83 quadrupole couplings lay typically 10% from the measured ones, but small ones can be far off, and in four salts with nearly degenerate d orbitals Fe's Mössbauer splittings were mostly 1.6 to 3 times too large."}, "notes": ["The gradients are for atoms at rest. Vzz is the tensor's principal value of largest size. A coupling is the size of eQVzz/h, for the isotope's tabulated quadrupole moment Q (Stone, IAEA, INDC(NDS)-0833, 2021). A site's number counts its element's sites in the structure's order.", "The gradients are those of the magnetic state, whose order, uneven filling of the orbitals or slight distortion can give a site a gradient or an asymmetry that the structure's symmetry forbids. Where it makes a site's atoms differ, the largest is given. An NQR line leaves out the hyperfine field of that order, which would split it.", "The remaining notes are on the crystal's structure and ground state.", "In our tests on oxides, the gap in r²SCAN with a U missed measured ones by 0.5 eV on average, and was about as often too wide as too narrow.", "r²SCAN+U can choose the wrong magnetic order, or give one to a crystal that really has none."], "caution": "Some of these results are doubtful; see the notes after them.", "values": {"sites": {"Ca1": {"Vzz_1e21_V_per_m2": 3.09, "asymmetry": 0.95, "isotope": "43Ca", "quadrupole_coupling_size_MHz": 3.05, "highest_NQR_line_MHz": 0.59}, "Ca2": {"Vzz_1e21_V_per_m2": -3.94, "asymmetry": 0.83, "isotope": "43Ca", "quadrupole_coupling_size_MHz": 3.89, "highest_NQR_line_MHz": 0.772}, "Ca3": {"Vzz_1e21_V_per_m2": 2.5, "asymmetry": 0.81, "isotope": "43Ca", "quadrupole_coupling_size_MHz": 2.46, "highest_NQR_line_MHz": 0.491}, "Fe1": {"Vzz_1e21_V_per_m2": -5.3, "asymmetry": 0.98}, "Fe2": {"Vzz_1e21_V_per_m2": 6.85, "asymmetry": 0.43}, "Ga1": {"Vzz_1e21_V_per_m2": 3.73, "asymmetry": 0.62, "Vzz_axis": "at 69° to its shortest bond (to O)", "isotope": "69Ga", "quadrupole_coupling_size_MHz": 15.4, "highest_NQR_line_MHz": 8.18}, "Ga2": {"Vzz_1e21_V_per_m2": 4.96, "asymmetry": 0.31, "Vzz_axis": "at 79° to its shortest bond (to O)", "isotope": "69Ga", "quadrupole_coupling_size_MHz": 20.5, "highest_NQR_line_MHz": 10.4}, "O1": {"Vzz_1e21_V_per_m2": 8.4, "asymmetry": 0.29, "isotope": "17O", "quadrupole_coupling_size_MHz": 5.2, "highest_NQR_line_MHz": 1.54}, "O2": {"Vzz_1e21_V_per_m2": 10.0, "asymmetry": 0.24, "isotope": "17O", "quadrupole_coupling_size_MHz": 6.21, "highest_NQR_line_MHz": 1.84}, "O3": {"Vzz_1e21_V_per_m2": 10.6, "asymmetry": 0.23, "isotope": "17O", "quadrupole_coupling_size_MHz": 6.59, "highest_NQR_line_MHz": 1.96}, "O4": {"Vzz_1e21_V_per_m2": 9.73, "asymmetry": 0.35, "isotope": "17O", "quadrupole_coupling_size_MHz": 6.02, "highest_NQR_line_MHz": 1.76}, "O5": {"Vzz_1e21_V_per_m2": 8.72, "asymmetry": 0.77, "isotope": "17O", "quadrupole_coupling_size_MHz": 5.4, "highest_NQR_line_MHz": 1.48}, "O6": {"Vzz_1e21_V_per_m2": 7.3, "asymmetry": 0.76, "isotope": "17O", "quadrupole_coupling_size_MHz": 4.52, "highest_NQR_line_MHz": 1.24}, "O7": {"Vzz_1e21_V_per_m2": 9.48, "asymmetry": 0.14, "isotope": "17O", "quadrupole_coupling_size_MHz": 5.87, "highest_NQR_line_MHz": 1.75}, "O8": {"Vzz_1e21_V_per_m2": 11.8, "asymmetry": 0.23, "isotope": "17O", "quadrupole_coupling_size_MHz": 7.33, "highest_NQR_line_MHz": 2.18}, "O9": {"Vzz_1e21_V_per_m2": 11.5, "asymmetry": 0.27, "isotope": "17O", "quadrupole_coupling_size_MHz": 7.13, "highest_NQR_line_MHz": 2.11}, "O10": {"Vzz_1e21_V_per_m2": 9.63, "asymmetry": 0.26, "isotope": "17O", "quadrupole_coupling_size_MHz": 5.96, "highest_NQR_line_MHz": 1.76}}}, "structure": {"cell": {"a": 5.747, "b": 5.427, "c": 14.552, "beta": 111.45}, "sites": [["Ca", "2a", 0, 0.2285, 0], ["Ca", "2a", 0.1303, 0.2719, 0.2271], ["Ca", "2a", 0.6842, 0.2298, 0.7022], ["Fe", "2a", 0.0797, 0.2539, 0.609], ["Fe", "2a", 0.5653, 0.264, 0.1068], ["Ga", "2a", 0.3992, 0.183, 0.8637], ["Ga", "2a", 0.7172, 0.3112, 0.3668], ["O", "2a", 0.1237, 0.268, 0.753], ["O", "2a", 0.303, 0.0007, 0.6348], ["O", "2a", 0.3486, 0.4882, 0.1351], ["O", "2a", 0.36, 0.2814, 0.9761], ["O", "2a", 0.4378, 0.1503, 0.3625], ["O", "2a", 0.6816, 0.3442, 0.8581], ["O", "2a", 0.7592, 0.2319, 0.249], ["O", "2a", 0.7845, 0.0373, 0.0938], ["O", "2a", 0.8358, 0.4868, 0.5951], ["O", "2a", 0.9925, 0.2149, 0.4726]], "relaxed_in": "r²SCAN+U (U = 2.5 eV on Fe)", "starting_structure": "a calculated one from the Materials Project"}, "ground_state": {"method": "r²SCAN+U", "program": "dft", "energy_above_hull_meV_per_atom": 95, "magnetic_order": "ferromagnetic"}, "notes_on_the_results": {"notes": ["By Löwdin's projections, Ga1's p orbital along the axis of Vzz holds 0.42 electrons, and the two across it 0.44 each on average; Ga2's p orbital along the axis of Vzz holds 0.41 electrons, and the two across it 0.44 each on average. These counts move charge from anions to cations, so they compare only between sites with like neighbours, and to about 0.03 electron. In our tests an imbalance of under 0.2 electron followed the gradient poorly.", "Where the asymmetry is near 1, Vzz's sign and axis say little.", "The remaining notes are on the crystal's structure and ground state.", "The gap depends on the magnetic order: on the k-points of the final runs in r²SCAN+U, an order with opposed spins at +1.6 meV per Fe has a gap about 0.5 eV wider than the given order's.", "The electrons with a U may settle in several states, and this is the lowest that a search found in this cell."]}, "run_times": {"this_property": ["r²SCAN+U single point with electric field gradients (34 atoms, 96 k-points, spin-polarised): 2.1 min on 16 vCPUs (AMD EPYC).", "r²SCAN+U single point (34 atoms, 96 k-points, spin-polarised): 2.3 min on 16 vCPUs (AMD EPYC).", "Together these used 71 vCPU-minutes."]}}